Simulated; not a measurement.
{"material": "amorphous La₀.₉Zn₀.₁O₁.₄₅ on Ga₂AsP", "family": "amorphous insulators on silicon, germanium and other cubic channels", "design": {"channel": "Ga2AsP", "host": "La", "guest": "Zn", "share": 0.1, "nitrogen": 0}, "what": "one periodic stack of amorphous La₀.₉Zn₀.₁O₁.₄₅ and Ga₂AsP(001), with two interfaces", "formula": "Ga48La42Zn5As20O80P20", "method": "A stack is periodic, with two abrupt interfaces on Ga₂AsP(001), and has no native oxide, interlayer, hydrogen or fixed charge. Both of the channel's faces end in Ga. The insulator has just enough extra anions to take the electrons of the faces' cut bonds. The channel is an unstrained, ordered cell of eight atoms, and not a random alloy. The insulator was melted and quenched between the faces by the learned potential PET-MAD, with every mass set to 25 u, under restraints that keep the channel whole, its back bonds free of anions, the anions apart and the film unpolarised. Then r²SCAN relaxed it for up to about eight steps at one k-point, with the channel's inner planes held, and lined up the two sides by the potentials at their atoms. The insulator's edges are medians over 6 cells of the glass alone, which PET-MAD quenched and r²SCAN relaxed. They are from PBE0 with 1/ε∞ of exact exchange, in one snapshot of PET-MAD's zero-point and 300 K vibrations. The channel's edges are HSE06's at r²SCAN's lattice, with the valence edge raised as spin–orbit coupling raises r²SCAN's. The code is our DFT code, but for the channel's lattice and spin–orbit shift and the glass's ε∞, which are VASP's.", "check_against_measurements": {"summary": "This method failed its check, against internal photoemission from one group on 12 channels and photoemission from seven groups on silicon. Between channels, a change in the insulator's conduction edge over the channel's valence edge was 0.68 eV off (root mean square), where 0.5 was allowed and predicting no change gives 0.70. A change of insulator was 0.69 eV off for electrons, against 0.64, and 0.87 for holes, against 0.92. Without silica, both were about twice as far off as predicting no change. Against internal photoemission, the conduction edges of insulators other than silica lay 0.5 eV too low on silicon, on average, and 0.5 eV too high on germanium. Barriers for holes were 0.7 eV too high on average, and Al₂O₃'s and HfO₂'s on silicon 0.9 to 2.3 eV too high. Nine of the alloy channels weren't compared, SiGe among them. The channel's gap, which the barrier for electrons subtracts, is unchecked, as are the density, the permittivity and the bonds.", "properties": {}}, "caveats": ["The potential feels no long-range field, and it sets where the ions near the interface end up, and so the interface's dipole. Melting eight pairs again in r²SCAN moved their mean barriers by up to 0.7 eV, and the standard errors leave that out.", "A stack has a gap if r²SCAN gives it over 0.3 eV at its one k-point. The others are averaged in, and the mean is unsound if they are the majority.", "By our own rule, a cell is partly crystallised if its cations' strongest Bragg peak is over half a perfect crystal's. Glassy ones have 0.15 to 0.4 of it, and some lie between.", "The hybrid's gaps of these glasses can miss those of real films by about 2 eV either way. Silica's is 9.9 eV against a measured 8.9 (Afanas'ev and Stesmans, 2000)."], "this_stack": {"electron_barrier_ev": 1.254, "hole_barrier_ev": 2.075, "r2scan_gap_at_one_k_point_ev": 1.825}, "mean_of_all_stacks": {"electron_barrier_ev": 1.378, "hole_barrier_ev": 1.951, "percent_with_a_gap": 100.0}, "partly_crystallised": false, "strongest_bragg_peak_of_the_cations": 0.212, "mean_atom_of_the_channel_faces": {"bonds_to_insulator_anions": 1.938, "bonds_to_insulator_cations": 0.062, "bonds_along_the_face": 0.0, "share_with_under_four_bonds": 0.062}, "largest_force_left_ev_angstrom": 0.105, "quench_ps": 14.1, "structure_from_learned_potential": {"lattice_angstrom": [[11.115, 0.0, 0.0], [0.0, 11.115, 0.0], [0.0, 0.0, 33.717]], "sites_fractional": [["Ga", 0.0062, 0.0099, 0.4166], ["Ga", 0.2168, 0.2301, 0.4137], ["Ga", 0.9722, 0.4763, 0.4144], ["Ga", 0.2718, 0.7612, 0.4133], ["Ga", 0.4654, 0.9857, 0.4171], ["Ga", 0.7647, 0.2492, 0.4134], ["Ga", 0.5258, 0.5152, 0.4083], ["Ga", 0.7182, 0.7678, 0.4118], ["P", 0.1164, 0.3746, 0.3724], ["As", 0.3666, 0.1274, 0.3734], ["P", 0.127, 0.8748, 0.3759], ["As", 0.3725, 0.6187, 0.3701], ["P", 0.6296, 0.3671, 0.3727], ["As", 0.8739, 0.1146, 0.3709], ["P", 0.6098, 0.8903, 0.3695], ["As", 0.8724, 0.6375, 0.3768], ["Ga", 0.0016, 0.2468, 0.3301], ["Ga", 0.2434, 0.9984, 0.3306], ["Ga", 0.0058, 0.7494, 0.3322], ["Ga", 0.2402, 0.4953, 0.3299], ["Ga", 0.5035, 0.2487, 0.3305], ["Ga", 0.742, 0.9983, 0.3289], ["Ga", 0.5019, 0.7498, 0.3295], ["Ga", 0.7496, 0.5053, 0.3318], ["P", 0.125, 0.125, 0.2885], ["As", 0.375, 0.375, 0.2885], ["P", 0.125, 0.625, 0.2885], ["As", 0.375, 0.875, 0.2885], ["P", 0.625, 0.125, 0.2885], ["As", 0.875, 0.375, 0.2885], ["P", 0.625, 0.625, 0.2885], ["As", 0.875, 0.875, 0.2885], ["Ga", 0.0044, 0.0, 0.2472], ["Ga", 0.2456, 0.25, 0.2472], ["Ga", 0.0044, 0.5, 0.2472], ["Ga", 0.2456, 0.75, 0.2472], ["Ga", 0.5044, 0.0, 0.2472], ["Ga", 0.7456, 0.25, 0.2472], ["Ga", 0.5044, 0.5, 0.2472], ["Ga", 0.7456, 0.75, 0.2472], ["P", 0.125, 0.375, 0.206], ["As", 0.375, 0.125, 0.206], ["P", 0.125, 0.875, 0.206], ["As", 0.375, 0.625, 0.206], ["P", 0.625, 0.375, 0.206], ["As", 0.875, 0.125, 0.206], ["P", 0.625, 0.875, 0.206], ["As", 0.875, 0.625, 0.206], ["Ga", 0.0044, 0.25, 0.1648], ["Ga", 0.2456, 0.0, 0.1648], ["Ga", 0.0044, 0.75, 0.1648], ["Ga", 0.2456, 0.5, 0.1648], ["Ga", 0.5044, 0.25, 0.1648], ["Ga", 0.7456, 0.0, 0.1648], ["Ga", 0.5044, 0.75, 0.1648], ["Ga", 0.7456, 0.5, 0.1648], ["P", 0.125, 0.125, 0.1236], ["As", 0.375, 0.375, 0.1236], ["P", 0.125, 0.625, 0.1236], ["As", 0.375, 0.875, 0.1236], ["P", 0.625, 0.125, 0.1236], ["As", 0.875, 0.375, 0.1236], ["P", 0.625, 0.625, 0.1236], ["As", 0.875, 0.875, 0.1236], ["Ga", 0.0117, 0.9977, 0.0796], ["Ga", 0.2455, 0.2437, 0.0782], ["Ga", 0.0076, 0.4993, 0.0808], ["Ga", 0.251, 0.7456, 0.0817], ["Ga", 0.5031, 0.0042, 0.082], ["Ga", 0.7447, 0.2473, 0.0834], ["Ga", 0.5026, 0.5022, 0.0852], ["Ga", 0.7562, 0.7437, 0.084], ["P", 0.1122, 0.3669, 0.0363], ["As", 0.393, 0.13, 0.0338], ["P", 0.1496, 0.8716, 0.0354], ["As", 0.379, 0.6153, 0.041], ["P", 0.6293, 0.3876, 0.0456], ["As", 0.872, 0.1288, 0.0386], ["P", 0.6256, 0.8604, 0.0458], ["As", 0.8973, 0.6418, 0.0385], ["Ga", 0.9435, 0.2909, 0.9925], ["Ga", 0.3165, 0.9514, 0.9954], ["Ga", 0.0603, 0.7271, 0.9919], ["Ga", 0.2529, 0.4848, 0.0], ["Ga", 0.5006, 0.3128, 0.9975], ["Ga", 0.7501, 0.9758, 0.0086], ["Ga", 0.5287, 0.7232, 0.0021], ["Ga", 0.7497, 0.518, 0.0079], ["O", 0.5578, 0.089, 0.8897], ["La", 0.025, 0.3556, 0.8953], ["La", 0.0073, 0.2793, 0.4894], ["Zn", 0.611, 0.9041, 0.6701], ["La", 0.7561, 0.1394, 0.9179], ["O", 0.9642, 0.8925, 0.6064], ["O", 0.5146, 0.6808, 0.6004], ["O", 0.1179, 0.0009, 0.6644], ["O", 0.5007, 0.9995, 0.5994], ["O", 0.4666, 0.4873, 0.4594], ["O", 0.2675, 0.8576, 0.753], ["O", 0.6003, 0.5277, 0.6953], ["O", 0.0309, 0.5063, 0.4649], ["La", 0.3225, 0.9652, 0.6433], ["La", 0.8911, 0.3717, 0.5933], ["O", 0.4008, 0.2903, 0.8682], ["La", 0.5226, 0.7074, 0.4798], ["O", 0.3124, 0.7239, 0.8923], ["La", 0.1078, 0.9885, 0.9017], ["La", 0.9035, 0.9359, 0.6753], ["O", 0.3156, 0.5543, 0.7231], ["La", 0.393, 0.1905, 0.9243], ["O", 0.4648, 0.2681, 0.5382], ["O", 0.3611, 0.3816, 0.9729], ["O", 0.4259, 0.1178, 0.7832], ["O", 0.9424, 0.7191, 0.6765], ["O", 0.581, 0.2744, 0.9509], ["La", 0.6951, 0.4773, 0.9144], ["O", 0.0862, 0.327, 0.6223], ["O", 0.367, 0.553, 0.5364], ["La", 0.1451, 0.0362, 0.7344], ["La", 0.4249, 0.6174, 0.6621], ["La", 0.1181, 0.8568, 0.4971], ["O", 0.8337, 0.4119, 0.9736], ["O", 0.6345, 0.6291, 0.4262], ["Zn", 0.867, 0.0115, 0.5088], ["O", 0.8766, 0.3528, 0.4342], ["O", 0.4177, 0.6492, 0.8203], ["O", 0.6952, 0.1781, 0.4569], ["La", 0.6502, 0.6799, 0.8256], ["La", 0.8, 0.3703, 0.8148], ["O", 0.0346, 0.7884, 0.9412], ["La", 0.65, 0.8259, 0.5725], ["O", 0.5866, 0.2192, 0.6762], ["O", 0.822, 0.7979, 0.8341], ["O", 0.7523, 0.9566, 0.9561], ["La", 0.4127, 0.241, 0.7227], ["La", 0.4973, 0.2749, 0.471], ["La", 0.8229, 0.8097, 0.9068], ["O", 0.8093, 0.5619, 0.7855], ["O", 0.4639, 0.8323, 0.6799], ["O", 0.0028, 0.3963, 0.8238], ["O", 0.0004, 0.8779, 0.7409], ["Zn", 0.6573, 0.0106, 0.4754], ["O", 0.8715, 0.1636, 0.623], ["O", 0.9947, 0.1038, 0.5299], ["O", 0.271, 0.13, 0.5949], ["La", 0.0265, 0.7077, 0.6084], ["La", 0.4825, 0.5324, 0.762], ["O", 0.5857, 0.3199, 0.7637], ["O", 0.0256, 0.5002, 0.7184], ["La", 0.25, 0.8021, 0.8223], ["O", 0.3586, 0.0583, 0.7028], ["O", 0.0928, 0.0559, 0.8047], ["O", 0.159, 0.5991, 0.9725], ["O", 0.6713, 0.983, 0.7177], ["La", 0.8771, 0.5869, 0.5146], ["O", 0.844, 0.5918, 0.8893], ["La", 0.0178, 0.2991, 0.6862], ["La", 0.4756, 0.9074, 0.7458], ["La", 0.9039, 0.9769, 0.81], ["La", 0.9757, 0.6372, 0.8347], ["O", 0.7145, 0.9995, 0.5327], ["O", 0.6398, 0.6146, 0.9772], ["O", 0.816, 0.3706, 0.6932], ["O", 0.6203, 0.761, 0.89], ["O", 0.4749, 0.8397, 0.5336], ["O", 0.6867, 0.8418, 0.4606], ["La", 0.1555, 0.4414, 0.7701], ["La", 0.1249, 0.7156, 0.7207], ["O", 0.1928, 0.2573, 0.7335], ["La", 0.056, 0.0738, 0.5945], ["O", 0.2831, 0.0052, 0.9446], ["O", 0.9488, 0.937, 0.4632], ["O", 0.2852, 0.2981, 0.458], ["O", 0.4366, 0.8405, 0.9756], ["La", 0.2492, 0.1687, 0.8259], ["O", 0.1036, 0.1301, 0.4381], ["O", 0.3974, 0.8476, 0.4351], ["O", 0.2455, 0.7346, 0.6339], ["O", 0.8078, 0.3188, 0.8825], ["O", 0.162, 0.1989, 0.887], ["O", 0.1288, 0.6497, 0.7869], ["O", 0.3373, 0.4047, 0.8001], ["O", 0.576, 0.7307, 0.7632], ["La", 0.2684, 0.338, 0.5842], ["O", 0.8905, 0.0071, 0.8825], ["O", 0.7603, 0.1551, 0.8015], ["O", 0.1421, 0.5327, 0.8801], ["O", 0.0504, 0.7084, 0.5354], ["O", 0.6815, 0.3611, 0.6085], ["O", 0.0689, 0.8223, 0.8553], ["O", 0.2272, 0.7078, 0.4636], ["La", 0.5531, 0.4845, 0.5681], ["O", 0.8642, 0.3872, 0.5277], ["La", 0.3566, 0.5086, 0.8629], ["La", 0.5542, 0.2154, 0.8259], ["La", 0.4003, 0.0452, 0.5417], ["Zn", 0.1631, 0.671, 0.9167], ["O", 0.8829, 0.5776, 0.5845], ["La", 0.4498, 0.8749, 0.9053], ["La", 0.7338, 0.18, 0.7285], ["O", 0.615, 0.4663, 0.8485], ["O", 0.7244, 0.9315, 0.632], ["Zn", 0.6477, 0.3853, 0.6657], ["O", 0.9359, 0.1276, 0.717], ["O", 0.9636, 0.2132, 0.9453], ["O", 0.4838, 0.0552, 0.4682], ["La", 0.3286, 0.7287, 0.5681], ["La", 0.242, 0.4979, 0.4822], ["O", 0.1441, 0.3745, 0.531], ["La", 0.821, 0.571, 0.715], ["La", 0.6648, 0.1399, 0.6127], ["O", 0.4118, 0.4508, 0.6197], ["O", 0.6665, 0.6408, 0.5293], ["O", 0.297, 0.9835, 0.8598], ["O", 0.2296, 0.9159, 0.5521]]}, "structure_after_r2scan": {"lattice_angstrom": [[11.115, 0.0, 0.0], [0.0, 11.115, 0.0], [0.0, 0.0, 33.717]], "sites_fractional": [["Ga", 0.0052, 0.0206, 0.4182], ["Ga", 0.219, 0.2368, 0.4109], ["Ga", 0.9702, 0.477, 0.4131], ["Ga", 0.2714, 0.7622, 0.4109], ["Ga", 0.4649, 0.9837, 0.4168], ["Ga", 0.76, 0.2496, 0.4118], ["Ga", 0.5261, 0.5143, 0.4072], ["Ga", 0.7159, 0.7664, 0.4116], ["P", 0.1148, 0.3779, 0.3705], ["As", 0.3672, 0.1266, 0.3725], ["P", 0.1246, 0.8794, 0.3762], ["As", 0.3728, 0.6185, 0.3688], ["P", 0.6288, 0.3684, 0.3707], ["As", 0.8726, 0.1149, 0.3703], ["P", 0.6098, 0.8904, 0.3691], ["As", 0.8714, 0.6387, 0.3761], ["Ga", 0.0011, 0.2462, 0.33], ["Ga", 0.2422, 0.9987, 0.3307], ["Ga", 0.0065, 0.751, 0.3324], ["Ga", 0.2404, 0.4959, 0.3292], ["Ga", 0.503, 0.2479, 0.3303], ["Ga", 0.7418, 0.9977, 0.3287], ["Ga", 0.5025, 0.75, 0.3295], ["Ga", 0.7492, 0.5054, 0.3315], ["P", 0.125, 0.125, 0.2885], ["As", 0.375, 0.375, 0.2885], ["P", 0.125, 0.625, 0.2885], ["As", 0.375, 0.875, 0.2885], ["P", 0.625, 0.125, 0.2885], ["As", 0.875, 0.375, 0.2885], ["P", 0.625, 0.625, 0.2885], ["As", 0.875, 0.875, 0.2885], ["Ga", 0.0044, 0.0, 0.2472], ["Ga", 0.2456, 0.25, 0.2472], ["Ga", 0.0044, 0.5, 0.2472], ["Ga", 0.2456, 0.75, 0.2472], ["Ga", 0.5044, 0.0, 0.2472], ["Ga", 0.7456, 0.25, 0.2472], ["Ga", 0.5044, 0.5, 0.2472], ["Ga", 0.7456, 0.75, 0.2472], ["P", 0.125, 0.375, 0.206], ["As", 0.375, 0.125, 0.206], ["P", 0.125, 0.875, 0.206], ["As", 0.375, 0.625, 0.206], ["P", 0.625, 0.375, 0.206], ["As", 0.875, 0.125, 0.206], ["P", 0.625, 0.875, 0.206], ["As", 0.875, 0.625, 0.206], ["Ga", 0.0044, 0.25, 0.1648], ["Ga", 0.2456, 0.0, 0.1648], ["Ga", 0.0044, 0.75, 0.1648], ["Ga", 0.2456, 0.5, 0.1648], ["Ga", 0.5044, 0.25, 0.1648], ["Ga", 0.7456, 0.0, 0.1648], ["Ga", 0.5044, 0.75, 0.1648], ["Ga", 0.7456, 0.5, 0.1648], ["P", 0.125, 0.125, 0.1236], ["As", 0.375, 0.375, 0.1236], ["P", 0.125, 0.625, 0.1236], ["As", 0.375, 0.875, 0.1236], ["P", 0.625, 0.125, 0.1236], ["As", 0.875, 0.375, 0.1236], ["P", 0.625, 0.625, 0.1236], ["As", 0.875, 0.875, 0.1236], ["Ga", 0.0115, 0.9979, 0.0796], ["Ga", 0.2437, 0.244, 0.0779], ["Ga", 0.0068, 0.4997, 0.0806], ["Ga", 0.2498, 0.746, 0.0818], ["Ga", 0.5026, 0.0048, 0.0822], ["Ga", 0.7444, 0.247, 0.0834], ["Ga", 0.502, 0.5028, 0.0851], ["Ga", 0.7556, 0.744, 0.0841], ["P", 0.1087, 0.3661, 0.036], ["As", 0.3919, 0.1308, 0.0342], ["P", 0.1463, 0.8721, 0.0363], ["As", 0.3763, 0.6151, 0.0413], ["P", 0.6287, 0.3876, 0.0458], ["As", 0.8701, 0.1276, 0.0385], ["P", 0.6223, 0.8591, 0.0467], ["As", 0.8954, 0.6427, 0.0385], ["Ga", 0.9361, 0.2909, 0.9925], ["Ga", 0.3113, 0.9519, 0.9964], ["Ga", 0.0581, 0.7274, 0.9923], ["Ga", 0.2493, 0.486, 0.0002], ["Ga", 0.4987, 0.3135, 0.998], ["Ga", 0.7455, 0.9748, 0.0091], ["Ga", 0.5247, 0.7243, 0.0023], ["Ga", 0.7469, 0.5196, 0.0076], ["O", 0.542, 0.088, 0.8916], ["La", 0.0105, 0.3568, 0.8954], ["La", 0.002, 0.2824, 0.4868], ["Zn", 0.5956, 0.8831, 0.6704], ["La", 0.7458, 0.1379, 0.9191], ["O", 0.9485, 0.8853, 0.6037], ["O", 0.5058, 0.6795, 0.601], ["O", 0.0985, 0.996, 0.6663], ["O", 0.4889, 0.9939, 0.6016], ["O", 0.4699, 0.4831, 0.4578], ["O", 0.2532, 0.8561, 0.7532], ["O", 0.5845, 0.529, 0.6933], ["O", 0.0275, 0.5042, 0.4637], ["La", 0.3079, 0.9603, 0.6454], ["La", 0.876, 0.3442, 0.5869], ["O", 0.3883, 0.291, 0.87], ["La", 0.5199, 0.7021, 0.4806], ["O", 0.3045, 0.7221, 0.892], ["La", 0.097, 0.9875, 0.9027], ["La", 0.8831, 0.9373, 0.6772], ["O", 0.3079, 0.5355, 0.722], ["La", 0.3794, 0.193, 0.9262], ["O", 0.4448, 0.268, 0.5377], ["O", 0.3586, 0.3824, 0.9739], ["O", 0.4155, 0.1126, 0.7842], ["O", 0.9247, 0.7198, 0.6776], ["O", 0.5765, 0.2769, 0.9511], ["La", 0.6806, 0.4744, 0.9152], ["O", 0.0653, 0.2995, 0.6194], ["O", 0.3794, 0.5751, 0.5286], ["La", 0.1297, 0.0372, 0.7363], ["La", 0.4047, 0.612, 0.6616], ["La", 0.1058, 0.8413, 0.4949], ["O", 0.8301, 0.4136, 0.9737], ["O", 0.6336, 0.628, 0.4249], ["Zn", 0.8553, 0.0362, 0.5132], ["O", 0.8746, 0.352, 0.431], ["O", 0.4012, 0.6451, 0.8186], ["O", 0.6909, 0.1757, 0.4547], ["La", 0.6385, 0.6809, 0.8261], ["La", 0.7846, 0.3701, 0.8154], ["O", 0.0271, 0.7888, 0.9422], ["La", 0.6423, 0.8255, 0.5728], ["O", 0.5621, 0.2248, 0.6791], ["O", 0.8119, 0.7978, 0.834], ["O", 0.7432, 0.954, 0.957], ["La", 0.3938, 0.2423, 0.7264], ["La", 0.4957, 0.2735, 0.4722], ["La", 0.813, 0.8082, 0.9068], ["O", 0.7927, 0.56, 0.7858], ["O", 0.4451, 0.8232, 0.6814], ["O", 0.9888, 0.3935, 0.824], ["O", 0.9838, 0.8766, 0.7435], ["Zn", 0.6542, 0.0073, 0.4746], ["O", 0.8544, 0.1455, 0.6342], ["O", 0.9521, 0.1516, 0.5405], ["O", 0.2573, 0.1159, 0.5951], ["La", 0.0126, 0.7006, 0.6112], ["La", 0.4717, 0.5293, 0.7619], ["O", 0.5758, 0.3227, 0.7664], ["O", 0.008, 0.4973, 0.7172], ["La", 0.2375, 0.8009, 0.8232], ["O", 0.3425, 0.0578, 0.7037], ["O", 0.0817, 0.053, 0.8067], ["O", 0.1569, 0.6017, 0.973], ["O", 0.658, 0.9833, 0.7139], ["La", 0.8745, 0.5831, 0.5162], ["O", 0.8298, 0.5889, 0.8888], ["La", 0.9933, 0.2894, 0.6852], ["La", 0.4603, 0.9074, 0.746], ["La", 0.8896, 0.9787, 0.8104], ["La", 0.9638, 0.6345, 0.8348], ["O", 0.7006, 0.0017, 0.5324], ["O", 0.6349, 0.6153, 0.9774], ["O", 0.7957, 0.3644, 0.6967], ["O", 0.6098, 0.7689, 0.8893], ["O", 0.4683, 0.8377, 0.533], ["O", 0.6892, 0.8407, 0.46], ["La", 0.1415, 0.4383, 0.7682], ["La", 0.1056, 0.7198, 0.7222], ["O", 0.1729, 0.2551, 0.7316], ["La", 0.0422, 0.0676, 0.5975], ["O", 0.2742, 0.0065, 0.9463], ["O", 0.9518, 0.9708, 0.4687], ["O", 0.2888, 0.3036, 0.4545], ["O", 0.4303, 0.8417, 0.9769], ["La", 0.236, 0.1698, 0.828], ["O", 0.1039, 0.1426, 0.4359], ["O", 0.4, 0.8423, 0.4328], ["O", 0.2301, 0.7362, 0.6332], ["O", 0.791, 0.3169, 0.8829], ["O", 0.1511, 0.2002, 0.8889], ["O", 0.1162, 0.6468, 0.7867], ["O", 0.3228, 0.3913, 0.7986], ["O", 0.5631, 0.7332, 0.7639], ["La", 0.2528, 0.3238, 0.5833], ["O", 0.8797, 0.0057, 0.8834], ["O", 0.7434, 0.1513, 0.803], ["O", 0.13, 0.5312, 0.881], ["O", 0.0565, 0.6974, 0.5378], ["O", 0.6687, 0.3509, 0.6089], ["O", 0.0592, 0.8147, 0.858], ["O", 0.2192, 0.7037, 0.4591], ["La", 0.5439, 0.4884, 0.569], ["O", 0.8492, 0.3874, 0.5222], ["La", 0.3449, 0.5066, 0.8623], ["La", 0.5408, 0.2119, 0.8284], ["La", 0.3954, 0.0402, 0.5415], ["Zn", 0.1526, 0.6732, 0.916], ["O", 0.8873, 0.5529, 0.5848], ["La", 0.4384, 0.8771, 0.9064], ["La", 0.7152, 0.1797, 0.7313], ["O", 0.5972, 0.4709, 0.8504], ["O", 0.7105, 0.9143, 0.6332], ["Zn", 0.6356, 0.3838, 0.6663], ["O", 0.9196, 0.1265, 0.7221], ["O", 0.9496, 0.212, 0.9454], ["O", 0.4796, 0.0535, 0.4674], ["La", 0.3169, 0.7288, 0.5669], ["La", 0.2427, 0.4977, 0.4804], ["O", 0.1437, 0.375, 0.5283], ["La", 0.8058, 0.5694, 0.7152], ["La", 0.6466, 0.131, 0.6214], ["O", 0.3815, 0.4605, 0.6135], ["O", 0.6648, 0.6397, 0.5307], ["O", 0.2848, 0.9815, 0.8614], ["O", 0.2223, 0.9156, 0.5439]]}, "definitions": "The barrier for holes is the channel's valence edge less the insulator's, and that for electrons is the insulator's conduction edge less the channel's. By our own rule, the glass's valence edge passes over one filled level for every 20 anions, which in oxides usually puts it 0.2 to 0.7 eV under the highest, and with nitrogen can put it further. Its conduction edge passes over up to as many empty levels that are spread over fewer than ten atoms.", "run_times": ["r²SCAN and HSE06 on the channel's crystal in our DFT code (8 atoms): 49 s on 16 vCPUs (AMD EPYC).", "melt, quench and vibrations of the glass with PET-MAD, 6 runs (93 atoms): 1,707 to 2,538 s each on 4 vCPUs (AMD EPYC).", "r²SCAN relaxation of the glass in our DFT code, 6 runs (93 atoms): 210 to 1,555 s each on 16 vCPUs (AMD EPYC, Intel Xeon).", "levels of the glass in our DFT code, once with HSE06 and twice with dielectric-dependent PBE0, 6 runs (93 atoms): 296 to 939 s each on 16 vCPUs (AMD EPYC, Intel Xeon).", "melt and quench of the insulator on the channel with PET-MAD, 10 runs (215 atoms): 622 to 1,944 s each on 16 vCPUs (AMD EPYC, Intel Xeon).", "r²SCAN relaxation of the stack in our DFT code, 10 runs (215 atoms): 263 to 791 s each on 16 vCPUs (AMD EPYC, Intel Xeon)."]}